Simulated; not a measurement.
{"formula": "La3Pd4", "space_group": "Cmcm", "property": "Bader charges", "method": {"name": "r²SCAN, with Bader's analysis of the density", "program": "our DFT code", "known_error": "In our tests on over 100 crystals, our DFT code's and VASP's mean charges of an element differed by 0.01 e in the median, and by about 0.3 e at most, in perchlorates, where our DFT code's match a calculation with all the electrons."}, "notes": ["Sites are numbered by element in the order of the structure's list, and are given only where an element's atoms differ by 0.05 e or more.", "A Bader charge is not an oxidation state: in a salt it's usually smaller, and in an alloy it also counts how the atoms share the space.", "Our own script averages the atoms' charges, and gives any maximum of the density on a bond between two like atoms of a non-metal or metalloid to those atoms.", "Electrons between the atoms, as in an electride, count as an atom's unless the density has a maximum there."], "structure": {"cell": {"a": 4.091, "b": 10.714, "c": 15.197}, "sites": [["La", "4c", 0, 0.0689, 0.25], ["La", "8f", 0, 0.341, 0.0945], ["Pd", "4a", 0, 0, 0], ["Pd", "4c", 0, 0.7922, 0.25], ["Pd", "8f", 0, 0.377, 0.6043]], "relaxed_in": "r²SCAN", "starting_structure": "a calculated one from the Alexandria database"}, "values": {"mean_charges_e": {"La": 1.43, "Pd": -1.07}, "charges_of_unlike_sites_e": {"Pd1": -0.85, "Pd2": -1.3, "Pd3": -1.06}, "mean_basin_volumes_Å3": {"La": 22.5, "Pd": 24.8}}, "ground_state": {"method": "r²SCAN", "program": "our DFT code", "energy_above_hull_meV_per_atom": 22, "magnetic_order": "none"}, "notes_on_the_results": {"notes": ["The remaining notes are on the crystal's structure and ground state.", "Another structure of this formula, one from the Materials Project in space group R-3, lies 13 meV per atom below the crystal."]}, "run_times": {"this_property": ["Our DFT code, r²SCAN single point with Bader charges (14 atoms, 288 k-points): 14 s on 16 vCPUs (AMD EPYC)."]}}